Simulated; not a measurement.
{"formula": "Ga4Sb3As", "space_group": "P-43m", "property": "point defect", "of": {"defect": "As on Sb's site"}, "method": {"name": "HSE06 supercell at one k-point, with the atoms held where r²SCAN+rVV10 left them after a search in PBEsol, and corrected for its size", "program": "VASP 6.6.1, with our DFT code for the band gap and the permittivities, and pydefect 0.10.1 for the correction", "known_error": "This sort of defect wasn't checked systematically, but donors' levels deeper than 0.1 eV were 0.3 eV from measured ones on average, and anion vacancies' 0.5 eV."}, "notes": ["Charges from +2 to −2 were calculated, in a supercell of 48 atoms whose images lie 10.4 Å apart. There, at one mean-value k-point, away from Γ, VASP relaxed 14 defect structures with PBEsol, and then, with r²SCAN+rVV10, the best at each charge that the defect held. A relaxation stops, often at its first step in the second functional, once it is predicted to gain under 4 meV more in the first or 8 meV in the second, and that gain is counted. One that runs out of steps may have up to 50 meV left. The size correction (after Kumagai and Oba) uses a static permittivity of 14.5, from our DFT code's perturbation theory with r²SCAN. That functional gives this crystal a direct gap of only 0.37 eV, so the permittivity is a rough one, from a coarse k-mesh that avoids the points of high symmetry.", "An electron that might trap itself beside it wasn't sought. Only the nearest neighbours are listed, so longer bonds may be left out.", "The remaining notes are on the crystal's structure and ground state.", "With spin–orbit coupling a gap in r²SCAN+rVV10 is usually too narrow, so it needn't be nearer the real one than the gap without."], "caution": "The crystal's structure or ground state is in some doubt; see the notes after the results.", "structure": {"cell": {"a": 5.993}, "sites": [["Ga", "4e", 0.241, 0.241, 0.241], ["Sb", "3c", 0, 0.5, 0.5], ["As", "1a", 0, 0, 0]], "relaxed_in": "r²SCAN+rVV10", "starting_structure": "an ordered model of a disordered alloy, made by putting other elements into a structure from the Materials Project or the Crystallography Open Database and relaxing it with the learned potential PET-OMat"}, "values": {"host_band_gap_eV": 0.47, "stable_charges": [0], "transition_levels": []}, "ground_state": {"method": "r²SCAN+rVV10", "program": "our DFT code", "energy_above_hull_meV_per_atom": 24, "magnetic_order": "none"}, "notes_on_the_results": {"notes": ["VASP then ran HSE06 on one of the defect's structures and on the perfect cell, with the atoms held. Those are the states that were stable in r²SCAN or might become so, and the hybrid hasn't tested any other charge. The valence-band top is the perfect cell's highest level, moved by r²SCAN's step from its k-point to the true top, and the gap of 0.5 eV is HSE06's by our DFT code. Spin–orbit coupling is left out, and may narrow that gap by up to a few tenths of an eV.", "The defect is neutral at every Fermi level, with no level found in the gap. No positive state was found to be stable in the gap. No negative state was found to be stable in the gap.", "Counting from the valence-band top, the study from r²SCAN+rVV10's energies, in the same gap, has no level in the gap.", "At a charge of 0, it has 4 Ga at 2.49 Å, where Sb had 4 Ga at 2.63 Å.", "The remaining notes are on the crystal's structure and ground state.", "In r²SCAN+rVV10, a gap as narrow as this crystal's is often half the real one, or less."]}, "run_times": {"this_property": ["Our DFT code, r²SCAN single point, 2 runs (8 atoms): 6 s (54 k-points) and 9 s (256 k-points) on 4 vCPUs (AMD EPYC).", "Our DFT code, r²SCAN single point with band energies, 4 runs (8 atoms): from 7 s (108 k-points, bands at 3 k-points) to 15 s (108 k-points, bands at 51 k-points) on 4 vCPUs (AMD EPYC), summing to 39 s.", "Our DFT code, HSE06 single point with band energies, 2 runs (8 atoms, 5×5×5 k-mesh): 58 s (bands at 3 k-points) and 59 s (bands at 1 k-point) on 16 vCPUs (AMD EPYC).", "Our DFT code, r²SCAN DFPT permittivity and Born charges with their ground state (8 atoms, 54 k-points): 1.9 min on 4 vCPUs (AMD EPYC).", "Our DFT code, r²SCAN DFPT Γ-point phonons with their ground state (8 atoms, 54 k-points): 10 min on 4 vCPUs (AMD EPYC).", "pydefect, finite-size charge corrections, 14 runs: 2 s each on 4 vCPUs, summing to 28 s.", "Its runs, timed or not, include those on the perfect crystal, and the semilocal search for the defect's structures."]}}